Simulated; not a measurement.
{"material": "AlN with Ca on 4.17% of the cation sites and Ti on 4.17% of the cation sites, stress-free", "series": ["AlN with 2 X on cation sites and 2 Ti on cation sites, in a cell of 48 formula units, stress-free: the element X changes", "Wurtzites with 2 Ca on cation sites and 2 Ti on cation sites, in a cell of 48 formula units, stress-free: the host changes", "AlN with 2 Ca on cation sites and 2 X on cation sites, in a cell of 48 formula units, stress-free: the element X changes", "AlN with n Ca on cation sites and n Ti on cation sites, in a cell of 48 formula units, stress-free: the number n changes"], "method": "Plane-wave PAW DFT in our DFT code, with static nuclei, in a neutral periodic cell of 48 formula units, Al44Ca2Ti2N48. Structures were searched with the learned potential PET-MAD, which also proposed the steps, and relaxed on r²SCAN+rVV10's forces at the k-point (¼, ¼, ¼). Values in r²SCAN, PBEsol and LDA are each relaxed again in that functional, on its own lattice, and HSE06's are single points on the r²SCAN+rVV10 structures. Energies, gaps and charges are taken on four k-points that include Γ, after a search for lower electronic states, which also tries spin in the main method, and in the others if the gap is narrow. A gap is between the last filled and the first empty level there, a defect's included. The smooth cutoff is centred at 570 eV, or 510 eV in HSE06. The cell's size and c/a are free, and it keeps its hexagonal or cubic shape. The cations are in one fixed quasi-random arrangement. Coordinations are Hoppe's effective ones, with their weighted bond lengths. The layered structure is the wurtzite's own cell, relaxed with each column's mean buckling held at zero, so it needn't be a minimum. Rock salt and zinc blende have a quasi-random arrangement of their own. Two cells' levels are lined up by the mean electrostatic potential at their N atoms. There is no vibrational, surface or interface energy.", "known_errors": ["The checks against measurements give mean differences, for r²SCAN+rVV10 unless another method is named. Our marks were set beforehand. A value's is in brackets, and changes between compositions or stresses have to be within 50% of their size, with 80% going the right way.", "The lattice constant a, against AlScN and GaScN films: 0.8% off on 13 values (mark 1%); the changes are 31% off; 9 of 9 go the right way. This met our marks.", "The ratio c/a, against AlScN, AlBN, GaScN and ZnMgO films: 0.9% off on 20 values (mark 1.5%); the changes are 33% off; 12 of 12 go the right way. This met our marks.", "The HSE06 gap, against AlScN, AlBN, AlYN and ZnMgO films: 12% off on 13 values (mark 10%); the changes are 39% off; 7 of 8 go the right way. This missed our marks.", "The dopant's share past which rock salt is lower than wurtzite, against where it first appears in films: 33% off on 4 values (mark 25%). This missed our marks. It's 49% against 35 to 40% in AlScN, 37% against 58% in ZnMgO, and 19% against 30% in AlCrN.", "Other dopants weren't checked, nor the effects of vacancies or strain.", "VASP's r²SCAN+rVV10 differs by 1% on 7 energies (of 339 meV per formula unit on average).", "In undoped crystals, on 33 energies (of 350 meV per formula unit on average), the differences from the RPA are 3% for r²SCAN+rVV10, 5% for r²SCAN, 9% for PBEsol, 6% for LDA and 4% for HSE06.", "A doped cell's stress-free phases are searched twice, the second time harder. So a lower form may remain.", "Another quasi-random arrangement of the dopants changed 36 energies between phases by 5% on average, and 27 meV per formula unit at most."], "energy_over_the_wurtzite_phase_meV_per_formula_unit": {"layered hexagonal (held flat)": {"r²SCAN+rVV10": 195.1, "r²SCAN": 205.4, "PBEsol": 158.5, "LDA": 153.0, "HSE06": 194.4, "methods_agree_on_the_sign": "yes"}, "rock salt": {"r²SCAN+rVV10": 287.4, "r²SCAN": 329.9, "PBEsol": 194.7, "LDA": 178.3, "HSE06": 283.5, "methods_agree_on_the_sign": "yes"}, "zinc blende": {"r²SCAN+rVV10": 69.0, "r²SCAN": 69.1, "PBEsol": 63.9, "LDA": 65.1, "HSE06": 72.9, "methods_agree_on_the_sign": "yes"}}, "lowest_of_these": {"r²SCAN+rVV10": "wurtzite", "r²SCAN": "wurtzite", "PBEsol": "wurtzite", "LDA": "wurtzite", "HSE06": "wurtzite"}, "changes": {"from": "AlN, stress-free", "the layered hexagonal (held flat) phase's energy over the wurtzite phase's, in meV per formula unit": {"r²SCAN+rVV10": -22.3, "r²SCAN": -22.0, "PBEsol": -26.2, "LDA": -28.2, "HSE06": -21.5, "methods_agree_on_the_sign": "yes"}, "the rock salt phase's energy over the wurtzite phase's, in meV per formula unit": {"r²SCAN+rVV10": -13.5, "r²SCAN": -12.3, "PBEsol": -14.0, "LDA": -15.7, "HSE06": -6.9, "methods_agree_on_the_sign": "yes"}, "the zinc blende phase's energy over the wurtzite phase's, in meV per formula unit": {"r²SCAN+rVV10": 21.1, "r²SCAN": 20.8, "PBEsol": 19.4, "LDA": 20.0, "HSE06": 20.6, "methods_agree_on_the_sign": "yes"}, "the wurtzite phase's gap, in eV": {"r²SCAN+rVV10": -1.89, "r²SCAN": -1.9, "PBEsol": -1.47, "LDA": -1.79, "HSE06": -1.51, "methods_agree_on_the_sign": "yes"}, "the wurtzite phase's last filled and first empty levels, in eV": {"HSE06": [0.47, -1.04]}}, "phases": {"wurtzite": {"search": "PET-MAD relaxed 51 starts, of which 51 kept this phase, and r²SCAN+rVV10 refined 2.", "r²SCAN+rVV10": {"a_A": 3.141, "c_A": 4.998, "c_over_a": 1.591, "mean_u": 0.3833, "least_and_most_buckling_of_a_column_A": [0.38, 0.64], "volume_per_cation_site_A3": 21.36, "by_element": {"Al": {"coordination": 4.0, "bond_A": 1.894, "bader_charge_e": 2.5}, "Ca": {"coordination": 4.0, "bond_A": 2.223, "bader_charge_e": 1.42}, "Ti": {"coordination": 4.0, "bond_A": 1.922, "bader_charge_e": 2.05}, "N": {"coordination": 3.9, "bond_A": 1.897, "bader_charge_e": -2.43}}}, "r²SCAN": {"a_A": 3.145, "c_A": 5.005}, "PBEsol": {"a_A": 3.15, "c_A": 5.004}, "LDA": {"a_A": 3.125, "c_A": 4.963}, "gap_eV": {"r²SCAN+rVV10": 3.0, "r²SCAN": 3.0, "PBEsol": 2.64, "LDA": 2.63, "HSE06": 4.12}}, "layered hexagonal (held flat)": {"r²SCAN+rVV10": {"a_A": 3.326, "c_A": 4.177, "c_over_a": 1.256, "mean_u": 0.5, "least_and_most_buckling_of_a_column_A": [0.0, 0.0], "volume_per_cation_site_A3": 20.01, "by_element": {"Al": {"coordination": 4.6, "bond_A": 1.952, "bader_charge_e": 2.52}, "Ca": {"coordination": 5.0, "bond_A": 2.199, "bader_charge_e": 1.38}, "Ti": {"coordination": 4.8, "bond_A": 1.99, "bader_charge_e": 2.07}, "N": {"coordination": 4.6, "bond_A": 1.957, "bader_charge_e": -2.46}}}, "r²SCAN": {"a_A": 3.33, "c_A": 4.183}, "PBEsol": {"a_A": 3.337, "c_A": 4.179}, "LDA": {"a_A": 3.312, "c_A": 4.138}, "gap_eV": {"r²SCAN+rVV10": 1.96, "r²SCAN": 1.96, "PBEsol": 1.66, "LDA": 1.65, "HSE06": 2.93}, "last_filled_and_first_empty_levels'_shifts_from_the_wurtzite_phase_eV": {"HSE06": [0.79, -0.39]}}, "rock salt": {"search": "PET-MAD relaxed 51 starts, of which 51 kept this phase, and r²SCAN+rVV10 refined 2.", "r²SCAN+rVV10": {"a_A": 4.085, "volume_per_cation_site_A3": 17.04, "by_element": {"Al": {"coordination": 5.9, "bond_A": 2.03, "bader_charge_e": 2.54}, "Ti": {"coordination": 6.0, "bond_A": 2.057, "bader_charge_e": 2.12}, "Ca": {"coordination": 6.0, "bond_A": 2.215, "bader_charge_e": 1.36}, "N": {"coordination": 5.9, "bond_A": 2.035, "bader_charge_e": -2.47}}}, "r²SCAN": {"a_A": 4.09}, "PBEsol": {"a_A": 4.093}, "LDA": {"a_A": 4.059}, "gap_eV": {"r²SCAN+rVV10": 1.94, "r²SCAN": 1.94, "PBEsol": 1.59, "LDA": 1.56, "HSE06": 2.87}, "last_filled_and_first_empty_levels'_shifts_from_the_wurtzite_phase_eV": {"HSE06": [0.55, -0.7]}}, "zinc blende": {"search": "PET-MAD relaxed 51 starts, of which 51 kept this phase, and r²SCAN+rVV10 refined 2.", "r²SCAN+rVV10": {"a_A": 4.41, "volume_per_cation_site_A3": 21.44, "by_element": {"Al": {"coordination": 4.0, "bond_A": 1.896, "bader_charge_e": 2.49}, "Ti": {"coordination": 4.0, "bond_A": 1.919, "bader_charge_e": 2.03}, "Ca": {"coordination": 4.0, "bond_A": 2.207, "bader_charge_e": 1.4}, "N": {"coordination": 3.9, "bond_A": 1.899, "bader_charge_e": -2.42}}}, "r²SCAN": {"a_A": 4.415}, "PBEsol": {"a_A": 4.419}, "LDA": {"a_A": 4.384}, "gap_eV": {"r²SCAN+rVV10": 2.31, "r²SCAN": 2.32, "PBEsol": 1.88, "LDA": 1.9, "HSE06": 3.08}, "last_filled_and_first_empty_levels'_shifts_from_the_wurtzite_phase_eV": {"HSE06": [0.56, -0.47]}}}, "r²SCAN+rVV10_structure_of_the_wurtzite_phase": {"cell_A": [[9.424, 0.0, 0.0], [0.0, 10.882, 0.0], [0.0, 0.0, 9.995]], "fractional_positions": {"Al": "0.9989 0.0015 0.0010; 0.1660 0.2508 0.9985; 0.0005 0.1668 0.2500; 0.1619 0.4150 0.2481; 0.9982 0.9989 0.4998; 0.1648 0.2529 0.4999; 0.0000 0.1672 0.7494; 0.1615 0.4170 0.7496; 0.9997 0.4999 0.9987; 0.1650 0.7487 0.0000; 0.0026 0.6650 0.2519; 0.1622 0.9155 0.2477; 0.9936 0.4999 0.5039; 0.1585 0.7515 0.5015; 0.9991 0.6659 0.7499; 0.1628 0.9166 0.7579; 0.3329 0.9994 0.9976; 0.5020 0.2492 0.0060; 0.3315 0.1711 0.2465; 0.5007 0.4134 0.2468; 0.5012 0.2472 0.4966; 0.3336 0.1608 0.7558; 0.3329 0.5002 0.0080; 0.4996 0.7485 0.9960; 0.3295 0.6695 0.2492; 0.5036 0.9184 0.2477; 0.5049 0.7513 0.5018; 0.3281 0.6723 0.7481; 0.5009 0.9158 0.7565; 0.6686 0.0002 0.9999; 0.8331 0.2489 0.9988; 0.6690 0.1649 0.2505; 0.8380 0.4129 0.2509; 0.6706 0.9973 0.5005; 0.8332 0.2476 0.5006; 0.6660 0.1603 0.7478; 0.8356 0.4168 0.7505; 0.6688 0.4993 0.0024; 0.8357 0.7517 0.9970; 0.8352 0.9211 0.2523; 0.6762 0.4996 0.5009; 0.8367 0.7533 0.5016; 0.6725 0.6689 0.7500; 0.8359 0.9178 0.7504", "Ca": "0.3343 0.0036 0.4983; 0.4979 0.4147 0.7466", "Ti": "0.3277 0.5024 0.4889; 0.6682 0.6686 0.2477", "N": "0.9984 0.0025 0.1895; 0.1630 0.2518 0.1872; 0.0005 0.1663 0.4416; 0.1547 0.4188 0.4381; 0.0006 0.0017 0.6920; 0.1680 0.2505 0.6923; 0.0001 0.1672 0.9398; 0.1684 0.4184 0.9411; 0.9989 0.5005 0.1893; 0.1653 0.7476 0.1891; 0.9963 0.6627 0.4422; 0.1422 0.9049 0.4312; 0.9993 0.4994 0.6932; 0.1620 0.7532 0.6925; 0.9992 0.6658 0.9407; 0.1625 0.9147 0.9487; 0.3328 0.0000 0.1947; 0.5039 0.2473 0.1945; 0.3302 0.1967 0.4279; 0.5082 0.4194 0.4448; 0.3307 0.9938 0.7233; 0.4984 0.2215 0.6801; 0.3342 0.1693 0.9473; 0.5003 0.4179 0.9719; 0.3306 0.5010 0.2023; 0.4966 0.7485 0.1876; 0.3326 0.6748 0.4397; 0.5258 0.9040 0.4306; 0.3060 0.5144 0.6733; 0.5010 0.7482 0.6929; 0.3325 0.6651 0.9403; 0.5034 0.9144 0.9474; 0.6699 0.0002 0.1886; 0.8340 0.2493 0.1900; 0.6694 0.1640 0.4397; 0.8353 0.4127 0.4394; 0.6689 0.9941 0.6923; 0.8322 0.2495 0.6916; 0.6666 0.1662 0.9402; 0.8334 0.4159 0.9423; 0.6714 0.4994 0.1960; 0.8379 0.7527 0.1906; 0.6707 0.6654 0.4392; 0.8346 0.9170 0.4414; 0.6914 0.5125 0.6838; 0.8366 0.7535 0.6917; 0.6687 0.6663 0.9442; 0.8345 0.9169 0.9411"}}, "run_times": ["one phase's search with PET-MAD, and its r²SCAN+rVV10 relaxations in our DFT code, 6 runs (96 atoms): 117 to 220 s each on 8 vCPUs (AMD EPYC).", "one route's r²SCAN+rVV10 relaxations and elastic bands in our DFT code, with starts and steps from PET-MAD (96 atoms): 633 s on 8 vCPUs (AMD EPYC).", "r²SCAN+rVV10 single points in our DFT code, with a search for lower electronic states and Bader charges (96 atoms): 186 s on 16 vCPUs (AMD EPYC).", "the phases, bands and saddle relaxed again in r²SCAN, in our DFT code, with steps from PET-MAD (96 atoms): 617 s on 8 vCPUs (AMD EPYC).", "r²SCAN single points in our DFT code, with a search for lower electronic states (96 atoms): 123 s on 16 vCPUs (AMD EPYC).", "the phases, bands and saddle relaxed again in PBEsol, in our DFT code, with steps from PET-MAD (96 atoms): 409 s on 8 vCPUs (AMD EPYC).", "PBEsol single points in our DFT code, with a search for lower electronic states (96 atoms): 54 s on 16 vCPUs (AMD EPYC).", "the phases, bands and saddle relaxed again in LDA, in our DFT code, with steps from PET-MAD (96 atoms): 519 s on 8 vCPUs (AMD EPYC).", "LDA single points in our DFT code, with a search for lower electronic states (96 atoms): 40 s on 16 vCPUs (Intel Xeon).", "HSE06 single points in our DFT code, with a search for lower electronic states (96 atoms): 2,246 s on 16 vCPUs (Intel Xeon)."]}